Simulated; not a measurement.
{"formula": "C10H12N2O2", "space_group": "P-1", "property": "band gap", "method": {"name": "HSE06, without phonons or spin–orbit coupling, but for the values that name the coupling", "program": "dft", "known_error": ""}, "notes": ["Coordinates of k are in the reciprocal axes of the conventional cell."], "values": {"band_gap_eV": 3.56, "gap_type": "indirect, but nearly direct", "valence_top_at": "Γ", "conduction_bottom_at": "zone-boundary point k = (0.5, 0.5, 0.5)", "least_direct_gap_eV": 3.57, "least_direct_gap_at": "Γ", "band_gap_with_spin_orbit_eV": 3.56}, "structure": {"cell": {"a": 5.254, "b": 7.996, "c": 11.089, "alpha": 78.23, "beta": 77.26, "gamma": 90.31}, "sites": [["C", "2i", 0.0307, 0.2768, 0.3428], ["C", "2i", 0.1342, 0.7071, 0.2845], ["C", "2i", 0.2586, 0.1973, 0.2831], ["C", "2i", 0.2724, 0.3728, 0.9498], ["C", "2i", 0.3063, 0.6331, 0.3707], ["C", "2i", 0.2972, 0.9495, 0.8344], ["C", "2i", 0.3408, 0.2314, 0.1499], ["C", "2i", 0.3774, 0.9864, 0.7032], ["C", "2i", 0.4019, 0.0865, 0.354], ["C", "2i", 0.4378, 0.8426, 0.9081], ["H", "2i", 0.072, 0.3247, 0.6718], ["H", "2i", 0.0941, 0.6583, 0.7167], ["H", "2i", 0.1884, 0.6573, 0.1986], ["H", "2i", 0.1311, 0.4579, 0.9157], ["H", "2i", 0.1219, 1.0032, 0.8803], ["H", "2i", 0.1629, 0.8466, 0.2616], ["H", "2i", 0.2691, 0.2546, 0.9152], ["H", "2i", 0.2692, 0.072, 0.6466], ["H", "2i", 0.3476, 0.5864, 0.5541], ["H", "2i", 0.3323, 0.0572, 0.4557], ["H", "2i", 0.374, 0.8167, 1.01], ["H", "2i", 0.467, 0.4356, 0.9151], ["O", "2i", 0.1976, 0.3403, 0.0848], ["O", "2i", 0.5057, 0.5584, 0.3342], ["N", "2i", 0.0203, 0.7277, 0.5374], ["N", "2i", 0.2398, 0.6496, 0.4927]], "relaxed_in": "r²SCAN+rVV10", "starting_structure": "a measured one from the Crystallography Open Database"}, "ground_state": {"method": "r²SCAN+rVV10", "program": "dft", "energy_above_hull_meV_per_atom": 220, "band_gap_eV": 2.77, "magnetic_order": "none"}, "notes_on_the_results": {"notes": ["Spin–orbit coupling doesn't change the gap in r²SCAN on this structure, and so is taken not to change HSE06's.", "The remaining notes are on the crystal's structure and ground state.", "Its volume ends 9% smaller than in the measured structure from which it began. The calculation leaves out thermal and zero-point expansion."]}, "run_times": {"this_property": ["HSE06 single point with band energies (52 atoms, 30 k-points, bands at 6 k-points): 21 s on 32 vCPUs (AMD EPYC).", "r²SCAN single point, 2 runs (52 atoms): 8 s (24 k-points) and 15 s (96 k-points) on 16 vCPUs (AMD EPYC).", "r²SCAN single point with band energies, 2 runs (52 atoms, 24 k-points): 9 s (bands at 30 k-points) and 28 s (bands at 107 k-points) on 16 vCPUs (AMD EPYC).", "r²SCAN+SOC single point with band energies (52 atoms, 24 k-points, with a search for the band edges over many further k-points): 18 s on 16 vCPUs (AMD EPYC).", "Together these used 32 vCPU-minutes.", "Of these, the runs added for a study of the band edges with spin–orbit coupling (methods run: r²SCAN, r²SCAN+SOC) used 21 vCPU-minutes.", "A calculation may also rest on runs that weren't added for it."]}}